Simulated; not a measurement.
{"formula": "BaSrPtO3", "space_group": "C2/m", "property": "dielectric response", "method": {"name": "r²SCAN perturbation theory, at 0 K", "program": "dft", "known_error": "In our tests against measurements, in r²SCAN, electronic permittivities over 5, in transition metals' compounds, were typically 16% too high (12 crystals), and static ones under 20 in those compounds were 13% off (10, mostly measured at room temperature)."}, "notes": ["In our tests on crystals that have gaps under 1.5 eV and no Pb or Bi, the electronic permittivity was up to 40% off.", "The indices and the reflectance, at normal incidence, hold well below the gap and above the vibrations, and the polarisability is by Clausius and Mossotti's relation. A single permittivity is a mean over directions, and the single index and the reflectance follow from the mean electronic permittivity. The principal indices are listed lowest first, and the birefringence is their spread.", "Tensors have x along a and y in the plane of a and b, and a Born tensor is that of the atom at its site's listed position, with a row for each direction of the field. An element's sites are numbered in the structure's order.", "The listed frequencies are harmonic, at Γ and transverse, with each degenerate set given once. Stability away from Γ wasn't calculated.", "The values leave out spin–orbit coupling."], "caution": "Some of these results are doubtful; see the notes after them.", "values": {"static_permittivity": 14.8, "electronic_permittivity": 5.44, "ionic_permittivity": 9.38, "refractive_index": 2.33, "principal_refractive_indices": [2.184, 2.286, 2.515], "birefringence": 0.331, "reflectance_below_the_gap": 0.16, "electronic_polarisability_Å3_per_formula_unit": 14.1, "static_permittivity_tensor": [[13.4, 0, -0.2], [0, 17.3, 0], [-0.2, 0, 13.7]], "electronic_permittivity_tensor": [[5.19, 0, 0.11], [0, 6.33, 0], [0.11, 0, 4.8]], "born_charges_e": [{"site": "Ba", "mean": 2.84, "tensor": [[3.02, 0, -0.01], [0, 2.71, 0], [0.01, 0, 2.79]]}, {"site": "Sr", "mean": 2.71, "tensor": [[2.84, 0, 0.07], [0, 2.42, 0], [0.06, 0, 2.86]]}, {"site": "Pt", "mean": 1.25, "tensor": [[1.83, 0, 0.92], [0, 2.95, 0], [0.91, 0, -1.04]]}, {"site": "O1", "mean": -2.33, "tensor": [[-1.23, 0, -0.04], [0, -4.65, 0], [-0.04, 0, -1.1]]}, {"site": "O2", "mean": -2.22, "tensor": [[-3.11, 0, -0.45], [0, -1.74, 0], [-0.53, 0, -1.82]]}, {"site": "O3", "mean": -2.25, "tensor": [[-3.35, 0, -0.48], [0, -1.69, 0], [-0.4, 0, -1.7]]}], "infrared_active_frequencies_cm-1": [87, 107, 107, 110, 142, 176, 250, 253, 268, 297, 302, 305, 452, 545, 596], "permittivity_that_each_adds": [0.04, 0.91, 2.45, 1.39, 0.79, 0.01, 0.67, 0.49, 0.0, 0.18, 0.14, 0.51, 1.12, 0.01, 0.67], "other_optical_frequencies_cm-1": [77, 78, 83, 90, 102, 103, 123, 162, 181, 188, 226, 245, 310, 329, 346, 483, 550, 593], "highest_polar_longitudinal_frequency_cm-1": 692}, "structure": {"cell": {"a": 13.577, "b": 4.006, "c": 7.556, "beta": 106.12}, "sites": [["Ba", "4i", 0.1444, 0, 0.0743], ["Sr", "4i", 0.148, 0, 0.5717], ["Pt", "4i", 0.4995, 0, 0.7456], ["O", "4i", 0.0007, 0, 0.712], ["O", "4i", 0.3406, 0, 0.6602], ["O", "4i", 0.3425, 0, 0.1814]], "relaxed_in": "r²SCAN", "starting_structure": "a calculated one from the Alexandria database"}, "ground_state": {"method": "r²SCAN", "program": "dft", "energy_above_hull_meV_per_atom": 6, "magnetic_order": "none"}, "notes_on_the_results": {"notes": ["The k-mesh may be coarse for the vibrations. It wasn't refined further, since a small error in their forces would change the static permittivity by under 4%.", "The least direct gap is only 1.28 eV in r²SCAN, whose gaps are usually too narrow, so the electronic permittivity and the figures that grow with it may be too large. In our tests r²SCAN's ε∞ was 7% above measurement in GaAs, but 29% in Cu₂O, whose band edge has d states.", "Of the 9.38 that the ions add to the mean permittivity, 2.45 comes from the vibration at 107 cm⁻¹ (kinetic energy 41% Pt, 37% Sr and 16% Ba), 1.39 from that at 110 cm⁻¹ (33% Pt, 33% Ba and 31% Sr) and 1.12 from that at 452 cm⁻¹ (90% O). The lowest vibration that adds 0.1 or more is at 107 cm⁻¹ (57% Ba, 20% Pt and 20% Sr), and adds 0.91. The polar vibrations' mean frequency, weighted by what each adds and taken over inverse squares, is 139 cm⁻¹.", "The lowest optical vibration's kinetic energy is 74% Pt and 16% Ba, and the highest one's 91% O.", "The structure's symmetry forbids piezoelectricity.", "The remaining notes are on the crystal's structure and ground state.", "In our tests on compounds of Rh, Ir, Pd, Pt or Au with oxygen or a halogen, so narrow a gap in r²SCAN was typically 45 to 65% narrower than HSE06's, which may itself be too wide."]}, "run_times": {"this_property": ["r²SCAN DFPT Γ-point phonons, permittivity and Born charges with their ground state (12 atoms, 120 k-points, 810-point k-mesh for the density and further k-points of its own for the field's response): 72 s on 16 vCPUs (AMD EPYC)."]}}